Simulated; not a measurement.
{"formula": "Pd2Si", "space_group": "P-62m", "property": "thermal expansion", "method": {"name": "the quasi-harmonic approximation to first order (Grüneisen's relation), by finite displacements in r²SCAN", "program": "The DFT code for the forces and stresses, with our own scripts for the phonons and their sums", "known_error": "In our test of r²SCAN on 24 metals, mostly elements, the mean coefficient near 300 K was typically 10% from the measured one, and nine in ten were within 27%, while along an axis r²SCAN and PBEsol differed by up to 7 × 10⁻⁶/K in seven metals, and by 17 in a layered one."}, "notes": ["The phonons are frozen waves at 2 special wavevectors, in supercells of up to 54 atoms, with the crystal pulled and pushed by up to 0.8%.", "The modes and the stiffness are kept as at 0 K, so above 300 K a real crystal's coefficient usually rises further than these do.", "The full quasi-harmonic approximation, which lets the crystal soften as it swells, is no surer than the first order. Here the full approximation takes each frequency as a straight line in the strain. In our test on seven cubic crystals, a fifth to a third of its rise over the first-order value came from that simplification.", "In our test, a finer set of wavevectors typically moved the Grüneisen parameter of a group of modes by under 0.1, but by up to 0.4, and its mean frequency by up to 6%.", "The listed modes are at the volume of 0 K, and their Grüneisen parameters are for pressure from all sides. A single mode's is less sure than a group's, above all at a low frequency.", "In a metal the axes are much less sure than their mean.", "Left out are defects, melting and other changes of phase, and any anharmonicity beyond the modes' shift with strain.", "A mean coefficient is over the directions, and at one temperature unless a range is named. The bulk moduli are Reuss's bound. Those at 0 and 300 K are the static lattice's at those temperatures' volumes, so they have only the softening that comes from swelling. The modes are grouped by frequency, and their Grüneisen parameters are weighted by heat capacity. Those, the thermal pressures and any compliances are at the volume of 0 K with zero-point motion, and the mean coefficient is the thermal pressure over three times the modulus there.", "Wavevectors q are in the reciprocal axes of the conventional cell."], "caution": "Some of these results are doubtful; see the notes after them.", "structure": {"cell": {"a": 6.463, "c": 3.51}, "sites": [["Pd", "3f", 0.3937, 0, 0], ["Pd", "3g", 0.7355, 0, 0.5], ["Si", "1a", 0, 0, 0], ["Si", "2d", "1/3", "2/3", 0.5]], "relaxed_in": "r²SCAN", "starting_structure": "a measured one from the Crystallography Open Database"}, "values": {"mean_linear_expansion_at_300_K_1e-6_per_K": 13.4, "expansion_by_axis_at_300_K_1e-6_per_K": {"a": 18.3, "b": 18.3, "c": 3.5}, "thermal_pressure_by_axis_at_300_K_MPa_per_K": {"a": 8.3, "b": 8.3, "c": 6.8}, "compliances_at_0_K_per_TPa": {"S11 + S12": 6.65, "S13": -5.5, "S33": 14.1}, "mean_linear_expansion_by_temperature_1e-6_per_K": {"100 K": 9.6, "200 K": 12.5, "300 K": 13.4, "400 K": 13.8, "500 K": 13.9, "700 K": 14.1, "1000 K": null, "1300 K": null}, "mean_linear_expansion_from_300_to_1000_K_1e-6_per_K": null, "fully_quasi_harmonic_expansion_at_300_K_1e-6_per_K": 15.2, "mean_gruneisen_parameter_at_300_K": 2.73, "mean_frequency_by_third_of_the_modes_cm-1": {"lowest": 83, "middle": 161, "highest": 301}, "gruneisen_parameter_by_third_of_the_modes": {"lowest": 3.7, "middle": 2.4, "highest": 2.0}, "part_of_mean_expansion_by_third_of_the_modes_1e-6_per_K": {"lowest": 6.3, "middle": 4.0, "highest": 3.0}, "thermal_pressure_at_300_K_MPa_per_K": 7.4, "zero_point_swelling_percent_of_volume": 0.47, "volume_at_300_K_Å3_per_atom": 14.3, "density_at_300_K_g_per_cm3": 9.32, "static_bulk_modulus_GPa": 188, "bulk_modulus_at_0_K_GPa": 185, "bulk_modulus_at_300_K_GPa": 178, "heat_capacity_at_constant_pressure_at_300_K_J_per_K_mol_atoms": 24.0, "specific_heat_at_300_K_J_per_g_K": 0.299, "electrons_part_of_heat_capacity_J_per_K_mol_atoms": 0.1, "calculated_wavevectors": [{"at": "q = (1/2, 0, 1/6)", "percent_of_zone": 66.7, "modes_as_cm-1_and_gruneisen_parameter": [[41, 10.0], [49, 5.6], [55, 5.0], [68, 1.8], [91, 2.5], [94, 2.9], [100, 2.2], [113, 2.8], [132, 3.0], [139, 2.2], [145, 3.5], [149, 2.7], [149, 3.1], [162, 2.1], [167, 2.5], [173, 1.97], [173, 1.87], [188, 2.52], [190, 2.2], [200, 2.02], [304, 2.15], [305, 2.2], [308, 1.96], [341, 1.79], [344, 1.97], [361, 1.68], [373, 2.07]]}, {"at": "L", "percent_of_zone": 33.3, "modes_as_cm-1_and_gruneisen_parameter": [[32, 5.2], [47, 0.9], [67, 6.3], [80, 2.8], [82, 2.2], [96, 2.2], [97, 2.2], [122, 2.6], [130, 1.9], [133, 1.9], [135, 1.7], [146, 2.5], [157, 1.8], [159, 2.3], [165, 2.1], [186, 3.25], [187, 2.19], [199, 2.02], [203, 2.28], [211, 2.69], [300, 2.23], [303, 2.13], [306, 1.99], [311, 1.91], [314, 1.87], [320, 1.87], [405, 2.06]]}]}, "measured": ["The measured linear thermal expansion is 1.6 × 10⁻⁶/K, along c, from room temperature to about 1,000 K, by x-ray diffraction, on a powder (Geenen et al., 2016). Expansion usually quickens as a crystal warms, so a value that takes in higher temperatures tends to lie above the one at 300 K.", "The measured linear thermal expansion is 19.4 × 10⁻⁶/K, in the basal plane, from room temperature to about 1,000 K, by x-ray diffraction, on a powder (Geenen et al., 2016). Expansion usually quickens as a crystal warms, so a value that takes in higher temperatures tends to lie above the one at 300 K.", "Measured: density 9.59 g/cm³.", "Measured: linear thermal expansion coefficient 15.5 10⁻⁶/K.", "Measured: volume 13.94 Å³/atom (diffraction)."], "ground_state": {"method": "r²SCAN", "program": "dft", "energy_above_hull_meV_per_atom": 0, "magnetic_order": "none"}, "notes_on_the_results": {"notes": ["The wavevectors were chosen by the learned potentials PET-OMAD and PET-MAD, which give 13.9 and 12.6 × 10⁻⁶/K for the mean coefficient, on structures that the potentials relaxed and DFT didn't. To judge by them, this set may miss the mean coefficient by 0.1 × 10⁻⁶/K, and an axis by 2.2.", "By 1000 K its length along an axis has changed by over 1.7%, beyond which this first-order theory isn't trusted. At face value, and if the crystal stays solid, its mean coefficients in 10⁻⁶/K are 14.2 at 1000 K, 14.3 at 1300 K and an average of 14.0 from 300 to 1000 K, none of which is counted as a result.", "No mode at these wavevectors has a negative Grüneisen parameter.", "In DFT the crystal has no imaginary mode at the wavevectors that were calculated for these numbers, near the volume that zero-point motion gives it. The electrons are smeared by 0.25 eV, which can hide an instability that comes from states near the Fermi level. The crystal is stable throughout the zone in the learned potentials PET-OMAD, PET-MAD and PET-OMat, on structures that the potentials relaxed and DFT didn't.", "A separate calculation of its harmonic spectrum, by frozen waves, found no imaginary mode at its own wavevectors."]}, "run_times": {"this_property": ["The learned potential PET-OMAD, relaxation, and quasi-harmonic phonons in supercells (9-atom unit cell): 77 s on 4 vCPUs (Intel Xeon).", "The learned potential PET-MAD, relaxation, and quasi-harmonic phonons in supercells (9-atom unit cell): 90 s on 4 vCPUs (Intel Xeon).", "The learned potential PET-OMat, relaxation, and quasi-harmonic phonons in supercells (9-atom unit cell): 76 s on 4 vCPUs (Intel Xeon).", "r²SCAN single point, 14 runs (9 atoms, 588 k-points): 17 to 22 s each on 4 vCPUs (AMD EPYC), summing to 4.5 min.", "r²SCAN single point, 64 runs: from 14 s (18 atoms, 5×5×5 k-mesh) to 97 s (54 atoms, 45 k-points) on 16 vCPUs, summing to 49 min.", "Together these used 14 vCPU-hours."]}}